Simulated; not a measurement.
{"formula": "K2Na2F5", "space_group": "C2/m", "property": "effective masses", "method": {"name": "r²SCAN without spin–orbit coupling or phonons, as the bare bands' conductivity masses, averaged over each edge's carriers at 300 K", "program": "The DFT code and BoltzTraP2 26.3.1"}, "notes": ["A carrier's mass is the harmonic mean over directions.", "The distance to the next band is the least at one k-point, among the states within 0.1 eV of the edge.", "A density-of-states mass is that of one band with both spins which would hold as many carriers.", "The moments are held in their order, which a real crystal may have lost at 300 K. Another order, even of nearly the same energy, can halve or double a heavy mass.", "Values are capped at 50 mₑ. A heavier mass is only rough, and the interpolation's noise can make it far too light.", "Coordinates of k are in the reciprocal axes of the conventional cell.", "The remaining notes are on the crystal's structure and ground state.", "Where the moments lie on non-metals, the gap in r²SCAN can be far narrower than a hybrid functional's.", "r²SCAN can choose the wrong magnetic order, or give one to a crystal that really has none."], "caution": "Some of these results are doubtful; see the notes after them.", "values": {"electron_mass_mₑ": "over 50", "electron_masses_by_direction_mₑ": {"at 8° from [10−1]": 31, "along b": "over 50", "at 28° from the normal to the ab plane": "over 50"}, "electron_density_of_states_mass_mₑ": 22, "effective_density_of_conduction_states_at_300_K_per_cm3": 2.6e+21, "conduction_bottom_at": "near k = (0.48, 0, −0.24)", "distance_to_the_next_conduction_band_of_its_spin_eV": "over 5", "distance_to_the_conduction_bottom_of_the_other_spin_eV": "over 5", "hole_mass_mₑ": "over 50", "hole_masses_by_direction_mₑ": {"at 15° from the normal to the ab plane": 47, "at 15° from a": "over 50", "along b": "over 50"}, "hole_density_of_states_mass_mₑ": 26, "effective_density_of_valence_states_at_300_K_per_cm3": 3.4e+21, "valence_top_at": "zone-boundary point k = (1, 0, −0.5)", "distance_to_the_next_valence_band_of_its_spin_eV": 0.0, "distance_to_the_valence_top_of_the_other_spin_eV": 0.03}, "structure": {"cell": {"a": 11.268, "b": 4.866, "c": 5.786, "beta": 117.72}, "sites": [["K", "4i", 0.3862, 0, 0.1055], ["Na", "4i", 0.1361, 0, 0.4269], ["F", "2a", 0, 0, 0], ["F", "4i", 0.1189, 0, 0.7909], ["F", "4i", 0.3574, 0, 0.5877]], "relaxed_in": "r²SCAN", "starting_structure": "a calculated one from the Alexandria database"}, "ground_state": {"method": "r²SCAN", "program": "dft", "energy_above_hull_meV_per_atom": 62, "magnetic_order": "ferromagnetic", "kind_of_order_is_decided_in_this_method": false}, "notes_on_the_results": {"notes": ["Electrons, whose edge lies at a point near k = (0.48, 0, −0.24): 30.9 mₑ at 8° from [10−1], 330 along b and 520 at 28° from the normal to the ab plane, with a harmonic mean of 80. Their density-of-states mass, that of one band with both spins which would hold as many carriers as all their valleys do, is 21.9 mₑ. At the edge's own wavevector, the next band of its spin lies 6.41 eV higher. Among the states within 0.1 eV of the edge, that vertical distance falls to about 5.74 eV. The other spin's edge lies about 5.75 eV higher.", "Holes, whose edge lies at the zone-boundary point k = (1, 0, −0.5): 46.6 mₑ at 15° from the normal to the ab plane, 53 at 15° from a and 60 along b, with a harmonic mean of 53. Their density-of-states mass, that of one band with both spins which would hold as many carriers as all their valleys do, is 26.3 mₑ. At the edge's own wavevector, the next band of its spin lies 0.15 eV lower. Among the states within 0.1 eV of the edge, that vertical distance falls to zero. The other spin's edge lies about 0.03 eV lower.", "HSE06 puts the valence top at zone-boundary point k = (0, 0, 0.5), so the holes' masses may differ from these.", "The gap of these bands, 1.21 eV, is well under HSE06's, 2.63, so their edges may be other states than the real ones, or have other shapes.", "The remaining notes are on the crystal's structure and ground state.", "The magnetic order is undecided, since the lowest states are too close to rank with confidence."], "on_the_method": {"known_error": "We have no test on magnets or on bands as narrow as its electrons' and holes', whose masses depend strongly on the functional, and whose real carriers often hop as small polarons."}}, "run_times": {"this_property": ["r²SCAN single point with band energies, 5 runs (9 atoms, 336 k-points, spin-polarised): from 12 s (bands at 1 k-point) to 25 s (bands at 320 k-points) on 16 vCPUs (Intel Xeon), summing to 94 s.", "BoltzTraP2, band interpolation and Boltzmann transport (9 atoms, 13 bands, 371 irreducible k-points): 11 s on 4 vCPUs (AMD EPYC).", "Together these used 26 vCPU-minutes."]}}